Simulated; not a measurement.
{"formula": "YWB4", "space_group": "Pbam", "property": "doping limits", "method": {"name": "r²SCAN supercells of the charged native defects, at one k-point, corrected for their size, and set against HSE06's band edges", "program": "VASP 6.6.1, with our DFT code for the band edges and the permittivity, and pydefect 0.10.1 for the correction", "known_error": "Where two crystals' limits differed by 0.75 eV or more, the one with the lower value had reached the higher measured carrier density in 26 of 26 p-type pairs, mostly against three oxides, and 36 of 47 n-type ones, and in wide gaps the limits can be too hopeful by 0.7 eV or more."}, "notes": ["A limit is the Fermi level at which the first of these native defects costs nothing, and says nothing of whether a dopant dissolves or is shallow.", "The remaining notes are on the crystal's structure and ground state.", "In an intermetallic compound, boride, carbide or silicide of a transition metal, the gap in r²SCAN can be too wide as well as too narrow."], "structure": {"cell": {"a": 6.03, "b": 11.653, "c": 3.62}, "sites": [["Y", "4g", 0.1272, 0.1494, 0], ["W", "4g", 0.1297, 0.4161, 0], ["B", "4h", 0.024, 0.693, 0.5], ["B", "4h", 0.1136, 0.5472, 0.5], ["B", "4h", 0.1341, 0.9681, 0.5], ["B", "4h", 0.214, 0.8139, 0.5]], "relaxed_in": "r²SCAN", "starting_structure": "a calculated one from the Materials Project"}, "values": {"host_band_gap_eV": 0.42, "p_type_limit_above_valence_band_eV": -1.66, "n_type_limit_below_conduction_band_eV": -1.12, "growth_for_these_limits": "the best for each doping"}, "ground_state": {"method": "r²SCAN", "program": "our DFT code", "energy_above_hull_meV_per_atom": 0, "magnetic_order": "none"}, "notes_on_the_results": {"notes": ["The limits are from vacancies of Y, W and B; interstitial Y, W and B; the antisites Y on W, Y on B, W on Y, W on B, B on Y and B on W. Of the sites of B, only three were calculated. Net charges are in brackets, with any spin. The elements' usual charges are no guide here, so each is taken with its electrons paired at growing charges of both signs, up to one that is too great for it, and beyond 4 only as far as its ions' full charges lead. One that involves only Y keeps its usual charge, though. Unpaired electrons are tried where one of those states has a level for them. A listed state needn't be the defect's stable one anywhere in the gap, and at a high charge may include carriers that the host traps beside it. A defect that rebuilds its bonds in a way that wasn't calculated may cost less, which would make a limit too hopeful. The supercell has 96 atoms, and its images lie 9.4 Å apart. There, at one mean-value k-point, away from Γ, VASP relaxed 168 defect structures with PBEsol, and then, with r²SCAN, each defect's best at each charge that it held. A relaxation stops, often at its first step in the second functional, once it is predicted to gain under 4 meV more in the first or 8 meV in the second, and that gain is counted. One that runs out of steps may have up to 50 meV left. The size correction (after Kumagai and Oba) uses a static permittivity of 28 to 33 by axis, from our DFT code's perturbation theory with r²SCAN. That functional gives this crystal a direct gap of only 0.43 eV, so the permittivity is a rough one, from a coarse k-mesh that avoids the points of high symmetry.", "Aligned by the mean electrostatic potential, HSE06's valence-band top lies 0.19 eV below r²SCAN's, and its conduction-band bottom 0.06 eV below r²SCAN's, whose gap is 0.30 eV with the supercell's settings. These values leave out spin–orbit coupling, which hardly changes the ground state's gap. The chemical potentials are bounded by the crystal's competing phases, calculated in our DFT code with r²SCAN at 0 K. Any lower form of its own formula is ignored.", "p-type limit: −1.66 eV, counted from the valence-band top into the gap, and so inside the band. Only with the Fermi level there would W on Y (3+) cost nothing. This is in the growth that favours p-type doping most, with chemical potentials, counted from the elements at 0 K, of −0.48 eV for Y, −0.36 eV for W and −0.74 eV for B, in equilibrium with solid Y₂B₅ (structure by analogy) and solid Y₃WB₇ from the Materials Project. The limit depends on how stable solid Y₂B₅ really is, for which only a predicted structure was used.", "In that growth, with the Fermi level at the valence-band top, the formation energies, in the order in which the donors would pin it, are 4.99 eV for W on Y (3+), 5.09 eV for interstitial B (3+), 7.90 eV for Y on B (4+), 2.05 eV for the B vacancy (+), 6.92 eV for W on B (3+), 4.63 eV for interstitial B (2+, spin 1/2), 5.05 eV for W on Y (2+, spin 1/2), 11.28 eV for interstitial W (4+), 8.56 eV for Y on B (3+, spin 1/2), 6.76 eV for W on B (2+, spin 1/2), 3.47 eV for Y on W (+), 10.83 eV for interstitial W (3+, spin 1/2), 3.77 eV for interstitial B (+), 3.83 eV for B on W (+), 11.69 eV for interstitial Y (3+), 7.84 eV for B on Y (2+), 8.31 eV for Y on B (2+), 10.04 eV for interstitial W (2+), 5.24 eV for W on Y (+), 11.35 eV for interstitial Y (2+, spin 1/2), 6.03 eV for W on B (+), 7.46 eV for B on Y (+, spin 1/2), 10.24 eV for interstitial W (+, spin 1/2) and 11.47 eV for interstitial Y (+). Where a defect costs more at a greater charge, by these energies it never takes that charge with the Fermi level in the gap. W on Y (3+) has 10 B at 2.49 to 2.76 Å and 4 W at 2.70 to 3.29 Å, where Y had 14 B at 2.67 to 2.82 Å and 4 W at 3.09 to 3.12 Å (of which 4 B are now 3.08 to 3.14 Å away), and lies 0.4 Å off the site.", "n-type limit: −1.12 eV, counted from the conduction-band bottom into the gap, and so inside the band. Only with the Fermi level there would the W vacancy (4−) cost nothing. This is in the growth that favours n-type doping most, with chemical potentials, counted from the elements at 0 K, of −0.74 eV for Y, 0.00 eV for W and −0.77 eV for B, in equilibrium with elemental W and solid YWB₃ from OQMD.", "In that growth, with the Fermi level at the conduction-band bottom, the formation energies, in the order in which the acceptors would pin it, are 4.48 eV for the W vacancy (4−), 3.88 eV for the B vacancy (3−), 3.89 eV for the W vacancy (3−, spin 1/2), 4.06 eV for Y on W (3−), 5.12 eV for the Y vacancy (3−), 3.47 eV for the B vacancy (2−, spin 1/2), 3.52 eV for the W vacancy (2−), 3.56 eV for Y on W (2−, spin 1/2), 2.03 eV for the B vacancy (−), 5.06 eV for the Y vacancy (2−, spin 1/2), 3.48 eV for Y on W (−), 7.52 eV for B on Y (2−), 3.84 eV for the W vacancy (−, spin 1/2), 3.97 eV for B on W (−), 6.52 eV for W on B (−) and 7.11 eV for B on Y (−, spin 1/2). Where a defect costs more at a greater charge, by these energies it never takes that charge with the Fermi level in the gap. Around the W vacancy (4−), its 10 nearest B (at first 2.36 to 2.40 Å away) move by under 0.05 Å on average, and its nearest W (at first 2.50 Å away) moves by under 0.05 Å on average.", "The W vacancy (2+), the W vacancy (4+), the W vacancy (+), the W vacancy (3+), the B vacancy (3+), the B vacancy (2+), interstitial W (6+), interstitial W (5+), Y on W (3+), Y on W (2+), W on B (5+), W on B (4+), B on Y (4+), B on Y (3+), B on W (3+) and B on W (2+) are left out, since each doesn't hold that charge here, and takes electrons from the valence band or from distant atoms. The W vacancy (6−), the W vacancy (5−), interstitial W (2−), interstitial W (−), interstitial B (−), Y on B (2−), Y on B (−), W on Y (−), W on B (3−), W on B (2−), B on Y (4−), B on Y (3−), B on W (3−) and B on W (2−) are left out, since each doesn't hold that charge here, and gives electrons to the conduction band or to distant atoms. Whether a defect holds a charge was tested only in PBEsol or r²SCAN, so a state that is left out might be held with the Fermi level between r²SCAN's band edge and HSE06's. The p-type limit lies beyond r²SCAN's own band edge, so such a state could pin the Fermi level sooner. A hole or an electron in a wide orbital that is made of a band's own states is taken to move with that band's edge from r²SCAN to HSE06. The formation energies above include that change, which is 0.37 eV for interstitial Y (3+), 0.37 eV for interstitial W (4+), 0.19 eV for interstitial W (3+, spin 1/2), 0.37 eV for interstitial B (3+), 0.37 eV for Y on W (+), 0.19 eV for Y on B (3+, spin 1/2), 0.37 eV for B on Y (2+), 0.19 eV for B on Y (+, spin 1/2), 0.37 eV for B on W (+), −0.11 eV for the W vacancy (4−), 0.19 eV for the W vacancy (−, spin 1/2), −0.06 eV for the W vacancy (3−, spin 1/2), −0.11 eV for Y on W (3−), −0.06 eV for Y on W (2−, spin 1/2), −0.11 eV for B on Y (2−) and −0.06 eV for B on Y (−, spin 1/2). Far inside a band, a charge state that wasn't calculated can form first. So may one that the defect doesn't hold at the band's edge. Such a limit can therefore be too hopeful, by up to about 1 eV."]}, "run_times": {"this_property": ["Our DFT code, r²SCAN single point (24 atoms, 32 k-points): 9 s on 4 vCPUs (AMD EPYC).", "Our DFT code, HSE06 single point with band energies, 3 runs (24 atoms, 64 k-points): from 3.4 min (bands at 6 k-points) to 3.6 min (bands at 8 k-points) on 16 vCPUs (AMD EPYC), summing to 10 min.", "Our DFT code, r²SCAN single point with band energies (24 atoms, 72 k-points, bands at 4 k-points): 16 s on 4 vCPUs (AMD EPYC).", "Our DFT code, r²SCAN DFPT permittivity and Born charges with their ground state (24 atoms, 30 k-points): 2.6 min on 16 vCPUs (AMD EPYC).", "Our DFT code, r²SCAN DFPT Γ-point phonons with their ground state (24 atoms, 30 k-points): 17 min on 16 vCPUs (AMD EPYC).", "pydefect, finite-size charge corrections, 216 runs: 2 to 5 s each on 4 vCPUs, summing to 10 min.", "Its runs, timed or not, include those on the perfect crystal, and any on an element, but not those behind its hull of competing phases."]}}